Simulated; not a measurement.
{"formula": "Sn6SiO8", "space_group": "F-43m", "property": "Pockels effect", "method": {"name": "r²SCAN perturbation theory for χ⁽²⁾, the Raman tensors, the Born charges and the vibrations at Γ, in a clamped cell at 0 K and at low optical frequency", "program": "The DFT code, with our own scripts for combining those by Veithen, Gonze and Ghosez's formula", "known_error": "In our tests of χ⁽²⁾, from which the electrons' part follows, on 17 crystals with gaps over 1.5 eV in r²SCAN, a main entry was typically 15% from the one measured with infrared light and at worst 3 times it, in NaNO₂, and small entries were far rougher."}, "notes": ["The electrons' response keeps r²SCAN's own gap, which is about 1.8 eV on its k-mesh, though a mesh can miss the band edges. The electrons' part of r doesn't rest on the vibrations, and is given for its own best directions.", "The values leave out spin–orbit coupling.", "The remaining notes are on the crystal's structure and ground state.", "The gap in r²SCAN is typically 20 to 30% too narrow, by our tests."], "caution": "The crystal's structure or ground state is in some doubt; see the notes after the results.", "values": {"largest_r_pm_per_V": null, "largest_n3r_pm_per_V": null, "largest_n3r_over_the_permittivity_along_the_field_pm_per_V": null, "largest_electrons_part_pm_per_V": 1.76, "refractive_index": 2.24}, "structure": {"cell": {"a": 10.359}, "sites": [["Sn", "24f", 0.241, 0, 0], ["Si", "4c", 0.25, 0.25, 0.25], ["O", "16e", 0.158, 0.158, 0.158], ["O", "16e", 0.8965, 0.8965, 0.8965]], "relaxed_in": "r²SCAN", "starting_structure": "a calculated one from the Open Quantum Materials Database"}, "ground_state": {"method": "r²SCAN", "program": "dft", "energy_above_hull_meV_per_atom": 54, "magnetic_order": "none"}, "notes_on_the_results": {"notes": ["No r is given. A vibration at Γ is imaginary, at 89i cm⁻¹, so in r²SCAN the crystal would distort, unless zero-point motion or heat holds it. The ions' response is given only at a minimum. That vibration's kinetic energy is 57% Sn and 43% O. Moving the atoms along the vibration at 89i cm⁻¹ would lower the space group to I-4, R3 or Cm, or further, depending on how its components are combined.", "The remaining notes are on the crystal's structure and ground state.", "Another structure of this formula, a measured one (COD 9010609) in space group P6_3mc, lies 9 meV per atom below the crystal."]}, "run_times": {"this_property": ["r²SCAN DFPT Raman tensors and χ⁽²⁾ with their ground state (15 atoms, 4×4×4 k-mesh, 6×6×6 k-mesh for the field's response in a reduced basis): 28 min on 16 vCPUs (Intel Xeon).", "r²SCAN DFPT Γ-point phonons, permittivity and Born charges with their ground state (15 atoms, 4×4×4 k-mesh, 6×6×6 k-mesh for the field's response in a reduced basis): 5.6 min on 16 vCPUs (Intel Xeon).", "Together these used 9.1 vCPU-hours."]}}